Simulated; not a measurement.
{"formula": "RbGaCr2O8", "space_group": "C2/m", "property": "electric field gradients and quadrupole couplings", "method": {"name": "r²SCAN", "program": "dft", "known_error": "In our tests on 74 crystals, 83 quadrupole couplings of various elements lay typically 10% from the measured ones, and within 25% four times in five, though small ones can be far off."}, "notes": ["The gradients are for atoms at rest. Vzz is the tensor's principal value of largest size. A coupling is the size of eQVzz/h, for the isotope's tabulated quadrupole moment Q (Stone, IAEA, INDC(NDS)-0833, 2021). A site's number counts its element's sites in the structure's order.", "The remaining notes are on the crystal's structure and ground state.", "In a chromate or an alkali metal's vanadate, the gap in r²SCAN can be too wide, as four were by 15 to 23% in our tests."], "structure": {"cell": {"a": 8.59, "b": 5.442, "c": 8.035, "beta": 95.94}, "sites": [["Rb", "2a", 0, 0, 0], ["Ga", "2c", 0, 0, 0.5], ["Cr", "4i", 0.3771, 0, 0.695], ["O", "4i", 0.2278, 0, 0.5518], ["O", "4i", 0.3231, 0, 0.8794], ["O", "8j", 0.0159, 0.2491, 0.327]], "relaxed_in": "r²SCAN", "starting_structure": "a calculated one from the Materials Cloud three-dimensional crystals database, as copied in the data set Massive Atomic Diversity"}, "values": {"sites": {"Rb": {"Vzz_1e21_V_per_m2": -4.81, "asymmetry": 0.17, "isotope": "87Rb", "quadrupole_coupling_size_MHz": 15.5, "highest_NQR_line_MHz": 7.8}, "Ga": {"Vzz_1e21_V_per_m2": 0.99, "asymmetry": 0.38, "Vzz_axis": "towards a neighbouring O", "isotope": "69Ga", "quadrupole_coupling_size_MHz": 4.11, "highest_NQR_line_MHz": 2.1}, "Cr": {"Vzz_1e21_V_per_m2": 0.88, "asymmetry": 0.4, "isotope": "53Cr", "quadrupole_coupling_size_MHz": 3.2, "highest_NQR_line_MHz": 1.64}, "O1": {"Vzz_1e21_V_per_m2": 4.72, "asymmetry": 0.56, "isotope": "17O", "quadrupole_coupling_size_MHz": 2.92, "highest_NQR_line_MHz": 0.831}, "O2": {"Vzz_1e21_V_per_m2": 2.27, "asymmetry": 0.26, "isotope": "17O", "quadrupole_coupling_size_MHz": 1.4, "highest_NQR_line_MHz": 0.415}, "O3": {"Vzz_1e21_V_per_m2": 6.21, "asymmetry": 0.29, "isotope": "17O", "quadrupole_coupling_size_MHz": 3.85, "highest_NQR_line_MHz": 1.14}}}, "ground_state": {"method": "r²SCAN", "program": "dft", "energy_above_hull_meV_per_atom": 0, "magnetic_order": "none"}, "notes_on_the_results": {"notes": ["By Löwdin's projections, Ga's p orbital along the axis of Vzz holds 0.42 electrons, and the two across it 0.43 each on average. These counts move charge from anions to cations, so they compare only between sites with like neighbours, and to about 0.03 electron. In our tests an imbalance of under 0.2 electron followed the gradient poorly."]}, "run_times": {"this_property": ["r²SCAN single point with electric field gradients (12 atoms, 240 k-points): 18 s on 4 vCPUs (AMD EPYC).", "r²SCAN single point (12 atoms, 240 k-points): 25 s on 4 vCPUs (AMD EPYC).", "Together these used 2.9 vCPU-minutes."]}}